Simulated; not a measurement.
{"material": "amorphous SiO₂/largely crystalline HfO₂ with an oxide layer of 75% Gd and 25% Ge", "family": "dipole layers between amorphous silica and largely crystalline hafnia", "design": {"dopant": "Ge", "codopant": "Gd", "share": 75}, "added_cations_1e14_per_cm2": {"Gd": 5.44, "Ge": 1.81}, "method": "Learned potentials made this structure. NEP89 quenched the two films, and PET-MAD relaxed them, and then, with every mass set to 25 u, melted the middle of the stack at 5000 K, held it at 3200 K for 4.5 ps, cooled it to 1400 K in 9 ps and then to 100 K, and relaxed it. r²SCAN in VASP at 420 eV (PAW, Γ point, dipole correction) then relaxed it for up to 12 steps, towards 0.12 eV/Å. Atoms tagged 0 stayed where the potentials put them, and those tagged 2 moved as one body. A threshold shift is the vacuum step of a blank, which is the same stack with a layer of HfO₂, less this stack's. The learned potential is poor for open 4f shells, so it melted Y in place of Gd, and only the DFT relaxation tells the two apart. There Gd is trivalent, with its 4f electrons held in the core, so their levels are left out of the gap. Our DFT code has no PAW file of Eu, Gd or Yb with 4f in the core, so VASP calculated these cells. The undoped ones are our DFT code's.", "check_against_measurements": "This method missed its check: for six elements, differences between mean shifts were 0.32 V off, where 0.25 was allowed and predicting no change gives 0.44. That supports a large change's direction, and not its size. The other quantities are unchecked. Measured with Gd alone, in other stacks: about −0.35 V from a cap of unknown dose, though +0.11 V without the gate's silicon overlayer (Caraveo-Frescas et al., Applied Physics Letters, 2012). No measured shift was compared for Ge.", "limits": "There is no silicon channel, gate metal or fixed charge, and the layer was put at the interface by hand. The potentials have no explicit long-range electrostatics. PET-MAD's energies favour large dipoles more than r²SCAN's do, so it probably exaggerates differences between layers. The slab's free faces can set its gap. The melt's height is fixed by an assumed volume for each oxide, which the added thickness mostly repeats.", "note": "This is one small glass. Its step scatters from glass to glass by 0.6 to 1.2 V, depending on the layer, so only the mean of many is a prediction. A state's shares are of its weight inside VASP's PAW spheres, and another division would give other shares.", "zero_of_the_shifts": "The blank only adds HfO₂ to HfO₂, which should shift nothing, yet its vacuum step lies 0.26 ± 0.05 V from that of the stack with no layer, for an unknown cause. So the zero of these shifts is unsure by about that much, and those from the blank were mostly more negative than the measured ones.", "threshold_shift_of_all_cells_V": {"mean": -0.382, "standard_error": 0.074, "cells": 127, "mean_from_the_stack_with_no_layer": -0.122}, "r2SCAN": {"vacuum_step_hafnia_less_silica_eV": -0.578, "slab_gap_eV": 4.307, "highest_filled_state_shares": {"O": 0.91, "Si": 0.0, "Hf": 0.07, "Gd": 0.02, "Ge": 0.01}, "lowest_empty_state_shares": {"O": 0.22, "Si": 0.0, "Hf": 0.48, "Gd": 0.21, "Ge": 0.09}, "threshold_shift_V": 0.123, "largest_force_left_eV_per_angstrom": 0.133, "dopants": {"Gd": {"effective_coordination_number": 5.35, "oxygen_bond_angstrom": 2.306, "share_of_its_oxygens_on_Si": 0.24, "share_of_its_oxygens_on_Hf": 0.64}, "Ge": {"effective_coordination_number": 3.93, "oxygen_bond_angstrom": 1.75, "share_of_its_oxygens_on_Si": 0.29, "share_of_its_oxygens_on_Hf": 0.29}}, "Si_O_Si_bridges": 44, "oxygens_on_one_Si": 8, "O_O_bonds": 0}, "structure_from_the_learned_potentials": {"cell_angstrom": [10.5, 10.5, 30.0], "elements": "O O Si Si Si O O O Si O O Si O O Si O Si O Si Si O O O O O Si O Si O O O O Si O Si Si O O Si O O O O Si O O O O O O Si O O Si O O O O O O Si O Si O Si Si O O O Si Si O O O O O O O Hf O O Hf O Hf O Hf Hf O Hf O Hf Hf O O Hf O O O Hf O O O O O O Hf O O Hf O O Hf O O Hf O Hf O Hf O Hf Hf Hf O Hf O Hf O O O Hf O O O O O O O O O Hf O O Hf Gd O Gd O O O O O O Gd O O Gd O Ge Ge O O O Gd Gd", "tags": "111000111001100110111010000111100000001000100111101011110011111010111000221111211121221112211211222122211221112111112111122122111212121122111112111111111111111111111", "positions_angstrom": [[4.296, 2.459, 17.334], [9.412, 0.617, 11.016], [0.808, 6.486, 11.484], [5.177, 0.056, 7.18], [10.236, 8.836, 7.566], [8.065, 0.122, 8.879], [2.211, 2.232, 13.564], [10.336, 2.259, 12.724], [6.382, 2.785, 11.598], [1.141, 4.42, 7.96], [4.697, 5.555, 6.0], [1.31, 1.492, 12.473], [8.051, 1.036, 13.32], [2.021, 5.082, 5.595], [1.091, 3.98, 6.393], [1.383, 7.986, 11.8], [5.817, 8.991, 14.0], [6.965, 6.523, 7.143], [8.996, 9.918, 10.002], [4.845, 4.956, 9.817], [1.182, 6.196, 9.911], [5.476, 10.496, 8.743], [7.995, 6.725, 9.525], [4.266, 1.364, 6.781], [8.49, 2.088, 7.15], [3.159, 6.142, 6.125], [2.283, 10.496, 5.81], [4.94, 0.791, 10.014], [3.256, 4.708, 9.62], [1.611, 1.797, 10.902], [5.015, 6.434, 10.526], [9.384, 10.019, 6.77], [2.674, 8.983, 6.323], [4.204, 9.258, 6.901], [2.622, 1.268, 6.793], [8.585, 3.684, 6.807], [8.774, 4.814, 7.987], [2.877, 6.382, 7.712], [2.694, 1.275, 9.849], [6.706, 0.15, 6.574], [2.934, 7.616, 5.441], [1.292, 8.655, 7.155], [6.683, 2.746, 18.137], [8.154, 0.487, 7.301], [1.854, 2.555, 6.215], [8.307, 8.808, 10.955], [4.072, 2.144, 9.617], [5.226, 8.011, 15.182], [5.52, 0.135, 14.014], [9.471, 7.399, 7.373], [6.607, 1.372, 13.999], [7.084, 4.106, 6.216], [7.119, 6.655, 12.031], [8.922, 1.693, 12.111], [6.107, 1.277, 10.994], [5.33, 8.416, 12.554], [10.009, 3.853, 5.96], [5.543, 4.683, 8.363], [2.187, 8.438, 14.312], [9.676, 6.53, 11.534], [8.292, 7.172, 11.041], [4.636, 5.996, 13.148], [1.158, 8.848, 13.154], [2.164, 1.002, 8.353], [5.479, 6.82, 12.062], [2.068, 5.464, 8.776], [1.308, 5.481, 12.648], [3.566, 0.032, 10.544], [5.96, 2.623, 13.174], [8.352, 6.4, 8.006], [6.032, 5.204, 6.89], [10.206, 9.215, 9.147], [9.372, 3.359, 22.914], [1.866, 10.22, 22.295], [6.78, 2.105, 22.478], [9.834, 9.447, 16.161], [1.886, 3.37, 15.908], [1.36, 5.966, 15.82], [3.309, 8.62, 22.744], [6.979, 4.932, 16.751], [2.03, 7.973, 18.185], [8.302, 2.31, 19.488], [9.95, 8.703, 24.559], [5.774, 3.652, 21.62], [1.897, 1.625, 24.22], [3.078, 1.583, 22.557], [6.012, 0.86, 17.307], [4.995, 5.706, 21.69], [8.318, 3.275, 16.397], [4.126, 3.402, 22.71], [8.683, 1.44, 22.709], [0.769, 0.079, 20.462], [0.438, 8.6, 20.456], [6.807, 4.776, 23.454], [6.001, 0.064, 21.659], [1.962, 3.238, 18.73], [9.763, 7.053, 22.673], [7.209, 7.766, 24.485], [5.934, 6.64, 23.533], [0.664, 5.791, 18.601], [9.877, 10.194, 22.419], [1.501, 3.575, 22.42], [1.978, 8.671, 24.374], [4.744, 1.621, 21.07], [10.092, 8.564, 13.554], [0.623, 6.946, 24.134], [1.72, 6.835, 22.435], [10.068, 1.976, 20.622], [5.438, 7.36, 20.361], [2.367, 5.198, 20.678], [1.889, 5.05, 24.443], [3.64, 1.938, 19.334], [6.329, 5.984, 19.049], [7.569, 3.904, 20.572], [5.429, 4.335, 17.962], [2.456, 0.053, 19.321], [8.716, 5.263, 22.675], [7.835, 0.652, 20.609], [0.944, 3.726, 20.44], [4.955, 0.33, 18.94], [1.635, 7.093, 20.101], [3.02, 5.196, 22.735], [0.509, 3.408, 24.114], [8.681, 7.172, 15.776], [8.379, 8.563, 23.08], [9.892, 1.443, 24.402], [3.51, 9.406, 18.032], [9.941, 5.07, 20.937], [9.21, 3.698, 18.258], [7.376, 10.356, 23.078], [2.073, 4.716, 17.292], [9.913, 5.234, 24.455], [10.2, 10.374, 18.646], [5.393, 8.411, 22.297], [7.439, 6.887, 21.926], [4.337, 10.402, 16.469], [3.938, 6.786, 23.795], [4.304, 0.044, 22.982], [4.832, 7.972, 18.468], [6.717, 8.99, 20.289], [8.129, 9.548, 18.919], [2.119, 1.894, 20.817], [3.399, 7.985, 20.738], [0.684, 10.293, 24.008], [6.609, 7.263, 16.917], [4.712, 3.715, 19.756], [0.156, 7.405, 17.049], [3.943, 5.361, 16.941], [6.877, 9.4, 17.355], [6.829, 1.862, 15.543], [8.016, 0.881, 18.027], [9.211, 4.182, 15.013], [7.43, 9.06, 14.184], [0.657, 4.076, 14.188], [9.824, 1.829, 16.236], [8.013, 2.904, 11.517], [8.603, 5.58, 19.302], [5.616, 3.971, 10.878], [10.499, 0.431, 16.942], [8.944, 8.59, 14.829], [8.727, 7.636, 18.458], [1.714, 0.27, 16.687], [1.248, 10.427, 12.791], [3.041, 1.534, 15.565], [3.372, 6.716, 14.695]]}, "structure_after_r2SCAN": {"cell_angstrom": [10.5, 10.5, 30.0], "elements": "O O Si Si Si O O O Si O O Si O O Si O Si O Si Si O O O O O Si O Si O O O O Si O Si Si O O Si O O O O Si O O O O O O Si O O Si O O O O O O Si O Si O Si Si O O O Si Si O O O O O O O Hf O O Hf O Hf O Hf Hf O Hf O Hf Hf O O Hf O O O Hf O O O O O O Hf O O Hf O O Hf O O Hf O Hf O Hf O Hf Hf Hf O Hf O Hf O O O Hf O O O O O O O O O Hf O O Hf Gd O Gd O O O O O O Gd O O Gd O Ge Ge O O O Gd Gd", "tags": "111000111001100110111010000111100000001000100111101011110011111010111000221111211121221112211211222122211221112111112111122122111212121122111112111111111111111111111", "positions_angstrom": [[4.369, 2.66, 17.15], [9.473, 0.672, 10.96], [0.875, 6.664, 11.44], [5.177, 0.056, 7.18], [10.236, 8.836, 7.566], [8.065, 0.122, 8.879], [2.267, 2.528, 13.377], [10.358, 2.391, 12.616], [6.429, 2.873, 11.505], [1.141, 4.42, 7.96], [4.697, 5.555, 6.0], [1.358, 1.706, 12.362], [8.082, 1.118, 13.206], [2.021, 5.082, 5.595], [1.091, 3.98, 6.393], [1.381, 8.207, 11.655], [5.782, 9.107, 13.81], [6.965, 6.523, 7.143], [9.017, 9.948, 9.997], [4.84, 5.008, 9.788], [1.202, 6.258, 9.885], [5.476, 10.496, 8.743], [8.056, 6.74, 9.528], [4.266, 1.364, 6.781], [8.49, 2.088, 7.15], [3.159, 6.142, 6.125], [2.283, 10.496, 5.81], [4.963, 0.849, 9.986], [3.25, 4.729, 9.633], [1.627, 1.977, 10.783], [5.057, 6.516, 10.399], [9.384, 10.019, 6.77], [2.674, 8.983, 6.323], [4.204, 9.258, 6.901], [2.622, 1.268, 6.793], [8.585, 3.684, 6.807], [8.774, 4.814, 7.987], [2.877, 6.382, 7.712], [2.729, 1.366, 9.81], [6.706, 0.15, 6.574], [2.934, 7.616, 5.441], [1.292, 8.655, 7.155], [6.723, 2.924, 17.967], [8.154, 0.487, 7.301], [1.854, 2.555, 6.215], [8.317, 8.852, 10.948], [4.116, 2.198, 9.518], [5.144, 8.161, 14.981], [5.518, 0.253, 13.806], [9.471, 7.399, 7.373], [6.631, 1.46, 13.862], [7.084, 4.106, 6.216], [7.152, 6.694, 11.987], [8.966, 1.783, 12.011], [6.155, 1.359, 10.916], [5.335, 8.495, 12.364], [10.009, 3.853, 5.96], [5.543, 4.683, 8.363], [2.091, 8.559, 14.216], [9.743, 6.621, 11.558], [8.344, 7.219, 11.034], [4.686, 6.037, 12.99], [1.162, 9.073, 13.016], [2.164, 1.002, 8.353], [5.522, 6.887, 11.935], [2.068, 5.464, 8.776], [1.491, 5.776, 12.65], [3.583, 0.154, 10.576], [5.999, 2.73, 13.07], [8.352, 6.4, 8.006], [6.032, 5.204, 6.89], [10.206, 9.215, 9.147], [9.447, 3.608, 22.642], [1.941, 10.468, 22.023], [6.864, 2.336, 22.157], [9.784, 9.712, 15.96], [1.968, 3.582, 15.768], [1.344, 6.097, 15.647], [3.384, 8.868, 22.472], [7.125, 5.105, 16.66], [2.144, 8.176, 17.981], [8.359, 2.523, 19.264], [10.025, 8.952, 24.287], [5.849, 3.914, 21.374], [1.972, 1.873, 23.948], [3.152, 1.832, 22.285], [6.074, 1.052, 17.148], [5.066, 5.956, 21.439], [8.356, 3.394, 16.212], [4.201, 3.65, 22.438], [8.758, 1.689, 22.438], [0.84, 0.329, 20.215], [0.518, 8.859, 20.19], [6.882, 5.024, 23.183], [6.073, 0.307, 21.398], [2.021, 3.461, 18.515], [9.838, 7.302, 22.401], [7.284, 8.015, 24.213], [6.009, 6.888, 23.262], [0.716, 6.03, 18.384], [9.952, 10.443, 22.147], [1.576, 3.824, 22.149], [2.052, 8.92, 24.102], [4.794, 1.856, 20.821], [10.062, 8.922, 13.329], [0.698, 7.194, 23.862], [1.795, 7.084, 22.163], [10.113, 2.219, 20.417], [5.51, 7.614, 20.115], [2.421, 5.439, 20.415], [1.964, 5.299, 24.171], [3.694, 2.166, 19.112], [6.354, 6.226, 18.818], [7.615, 4.146, 20.29], [5.503, 4.547, 17.772], [2.504, 0.315, 19.053], [8.791, 5.512, 22.403], [7.917, 0.854, 20.325], [0.992, 3.962, 20.21], [5.006, 0.523, 18.757], [1.694, 7.33, 19.882], [3.095, 5.444, 22.463], [0.584, 3.656, 23.843], [8.769, 7.359, 15.554], [8.454, 8.811, 22.808], [9.967, 1.691, 24.13], [3.578, 9.634, 17.82], [9.991, 5.3, 20.671], [9.318, 3.831, 18.016], [7.451, 10.605, 22.806], [2.139, 4.945, 17.132], [9.988, 5.482, 24.183], [10.289, 10.648, 18.402], [5.468, 8.66, 22.025], [7.503, 7.135, 21.685], [4.43, 10.608, 16.282], [4.013, 7.035, 23.523], [4.379, 0.292, 22.71], [4.905, 8.22, 18.245], [6.808, 9.213, 20.026], [8.229, 9.783, 18.67], [2.171, 2.138, 20.57], [3.465, 8.229, 20.492], [0.759, 10.541, 23.736], [6.606, 7.484, 16.683], [4.758, 3.961, 19.533], [0.258, 7.684, 16.826], [4.01, 5.556, 16.753], [6.946, 9.637, 17.153], [6.859, 1.974, 15.387], [8.135, 1.139, 17.745], [9.126, 4.32, 14.778], [7.384, 9.153, 14.038], [0.65, 4.268, 14.112], [9.945, 2.073, 15.908], [8.058, 2.984, 11.396], [8.664, 5.78, 18.964], [5.627, 4.048, 10.834], [10.556, 0.671, 16.681], [8.953, 8.805, 14.634], [8.819, 7.904, 18.218], [1.764, 0.427, 16.398], [1.404, 10.648, 12.719], [3.135, 1.759, 15.355], [3.296, 6.775, 14.439]]}, "run_times": ["melt and quench of 2 cells with the learned potential PET-MAD, 64 runs (165 atoms): 3,140 to 6,475 s each on 4 vCPUs (AMD EPYC, Intel Xeon).", "r²SCAN relaxation in VASP, 128 runs (165 atoms): 1,196 to 7,557 s each on 16 vCPUs (AMD EPYC, Intel Xeon).", "HSE06 single point in VASP, 4 runs (165 atoms): 1,632 to 2,377 s each on 16 vCPUs (AMD EPYC)."]}